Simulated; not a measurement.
{"formula": "Dy2Fe2Si2C", "space_group": "C2/m", "property": "magnetic ground state among collinear orders", "method": {"name": "r²SCAN", "program": "our DFT code", "known_error": "On metals of V to Ni other than oxides and halides in our tests, it told rightly whether a magnet has a net moment or is an antiferromagnet in 82 of 96, made strong magnets' net moments 14% too large on average, and gave moments to 13 of 22 that have no magnetic order. Its competing phases and elements may have used one too. Put on one zero, their energies agreed within 0.13 meV per atom in nine of ten, but about one magnetic run in fifty ended in another state."}, "notes": ["The moments are spins alone, and a site's is that within a sphere whose radius is about 0.4 of its atom's shortest bond.", "Dy is calculated as trivalent, with its 4f electrons held in the core, so their moment and levels are left out. Its PAW file is pslibrary's, regenerated with an added f projector that was set by agreement with VASP.", "r²SCAN can give a metal moments that are too large, or that the real one lacks, and can choose the wrong order."], "caution": "Some of these results are doubtful; see the notes after them.", "structure": {"cell": {"a": 10.674, "b": 3.93, "c": 6.788, "beta": 130.13}, "sites": [["Dy", "4i", 0.4415, 0, 0.7076], ["Fe", "4i", 0.2011, 0, 0.098], ["Si", "4i", 0.1589, 0, 0.7132], ["C", "2a", 0, 0, 0]], "relaxed_in": "r²SCAN", "starting_structure": "a calculated one from the Materials Project"}, "values": {"magnetic_order_without_4f_moments": "antiferromagnetic", "kind_of_order_is_decided_in_this_method": true, "net_moment_without_4f_moments_μB_per_formula_unit": 0.0, "site_moments_without_4f_moments_μB": {"Fe": [1.44, -1.44]}, "list_of_orders": [{"order": "the ground state's order (spins opposed in half of the Fe–Fe pairs at 2.92 Å, all at 3.58 Å and none at 5.06 Å)", "energy_meV_per_magnetic_atom": -69}, {"order": "spins opposed in half of the Fe–Fe pairs at 2.92 Å, all at 3.58 Å and all at 5.06 Å", "energy_meV_per_magnetic_atom": -51}, {"order": "spins opposed in all of the Fe–Fe pairs at 2.92 Å, all at 3.58 Å and none at 5.06 Å", "energy_meV_per_magnetic_atom": -45}, {"order": "spins opposed in all of the Fe–Fe pairs at 2.92 Å, all at 3.58 Å and all at 5.06 Å", "energy_meV_per_magnetic_atom": -42}, {"order": "no moments", "energy_meV_per_magnetic_atom": 0}]}, "measured": ["The measured magnetic order of its Dy atoms is antiferromagnetic, down to 1.5 K, by neutron diffraction, on a powder (Susilo et al., Journal of Physics: Condensed Matter, 2017). The calculation holds the 4f electrons of Dy in the core, and so leaves out their moments.", "A real order can be non-collinear, or repeat over a longer distance than any of the few arrangements that are calculated."], "ground_state": {"method": "r²SCAN", "program": "our DFT code", "energy_above_hull_meV_per_atom": 0}, "notes_on_the_results": {"notes": ["By their coarse meshes of k-points, the list's energies can be several meV off.", "Spins are opposed in half of the Fe–Fe pairs at 2.92 Å and in all at 3.58 Å. The spins form alternating (112) layers, 1.9 Å apart.", "This is the lowest state found from 27 collinear starts. The list's distances and energies, per Fe, are from rougher runs with fewer k-points, on one structure close to the final one. With the two compared states relaxed and with the full k-points, this state lies 37 meV per Fe below the state without moments. The list leaves out further states, from −17.9 up.", "In its magnetic order, a distortion shifts atoms by up to 0.02 Å, which is averaged out in the structure that is given."]}}